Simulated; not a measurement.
{"formula": "BeSnN2", "space_group": "Pna2_1", "property": "band gap under pressure", "method": {"name": "r²SCAN, from cells of slightly less and more volume with the shape and atoms relaxed, at 0 K", "program": "dft", "known_error": "In our tests of r²SCAN on nine mostly stiff crystals without moments, the gap's dE/d ln V was on average 1.0 eV from the measured one and its dE/dP 7 meV per GPa, though a soft crystal's error per GPa can be many times that."}, "notes": ["The slopes leave out spin–orbit coupling, which can change them.", "The remaining notes are on the crystal's structure and ground state.", "The gap in r²SCAN is typically 20 to 30% too narrow, by our tests."], "values": {"gap_slope_with_pressure_meV_per_GPa": 16.1, "gap_slope_with_log_volume_eV": -2.73, "least_direct_gap_slope_with_log_volume_eV": -2.73, "hydrostatic_bulk_modulus_GPa": 169}, "structure": {"cell": {"a": 5.502, "b": 6.236, "c": 5.101}, "sites": [["Be", "4a", 0.0747, 0.1244, 0], ["Sn", "4a", 0.1036, 0.6223, 0.0032], ["N", "4a", 0.0527, 0.1014, 0.6532], ["N", "4a", 0.1032, 0.6472, 0.5959]], "relaxed_in": "r²SCAN", "starting_structure": "a guess, made by putting other elements into another crystal's structure, and relaxing or resizing it with learned potentials"}, "ground_state": {"method": "r²SCAN", "program": "dft", "energy_above_hull_meV_per_atom": 57, "band_gap_eV": 1.8, "band_gap_with_spin_orbit_eV": 1.8, "magnetic_order": "none"}, "notes_on_the_results": {"notes": ["With 2% less and more volume (steps of 0.02 in ln V), and the shape and atoms relaxed, the pressure changes by +3.53 and −3.25 GPa, which is a bulk modulus of 169 GPa. Each 1% of volume changes a by 0.34%, b by 0.35% and c by 0.31%.", "The r²SCAN gap changes by +55 meV when squeezed and by −55 meV when stretched, so dE/d ln V is −2.73 eV and dE/dP is 16.1 meV per GPa.", "The gap stays direct, so the least direct gap has nearly the same slope."]}, "run_times": {"this_property": ["r²SCAN relaxation in a fixed cell, 6 runs (16 atoms, 240 k-points): from 9 s (1 step) to 19 s (4 steps) on 16 vCPUs (AMD EPYC), summing to 87 s.", "r²SCAN single point with band energies, 3 runs (16 atoms, 54 k-points, bands at 57 k-points): 18 to 20 s each on 4 vCPUs (AMD EPYC), summing to 57 s.", "Together these used 27 vCPU-minutes."]}}